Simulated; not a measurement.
{"formula": "AgScP2Se6", "space_group": "P-31c", "property": "Seebeck coefficient against doping and temperature", "of": {"carriers": "electrons"}, "method": {"name": "Boltzmann equation at a constant relaxation time, on r²SCAN's bands with spin–orbit coupling and without rVV10", "program": "The DFT code and BoltzTraP2 26.3.1", "known_error": "In our only tests with gaps over 1 eV in r²SCAN, on three oxides and TiCoSb, whose gaps reach 2.2 eV, it fell short of all 14 measured coefficients, typically by a third. Our checks add no k-points between the lines that a note describes, so a value can occasionally be off by several times what they show, above all where many bands cross near an edge, as in a supercell."}, "notes": ["Each mass is that of one parabolic band with as many electrons and the same conductivity or Seebeck coefficient.", "The values without an axis are for grains of all orientations side by side.", "While one sign of carrier conducts, the coefficient depends on how the relaxation time changes with energy, and not on its length. The second set of values has scattering in proportion to the density of states, which in doped crystals missed measurements by more, nearly always falling short, and sometimes had the wrong sign.", "The highest power factor is sought among the dopings of 10¹⁷ to 10²¹ per cm³ that give the coefficient the carriers' own sign, and leave the Fermi level within 0.5 eV of the gap.", "Doping only moves the Fermi level in the static crystal's bands, which is crude at 10²¹ per cm³. Phonon drag and polarons are left out, and whether the crystal can be so doped or so heated isn't calculated.", "The remaining notes are on the crystal's structure and ground state.", "r²SCAN+rVV10 puts Cu's and Ag's filled d levels too high, so such a compound's gap is typically 0.6 to 1.1 eV too narrow, and can close."], "structure": {"cell": {"a": 6.465, "c": 13.42}, "sites": [["Ag", "2c", "1/3", "2/3", 0.25], ["Sc", "2a", 0, 0, 0.25], ["P", "4f", "1/3", "2/3", 0.6668], ["Se", "12i", 0.0212, 0.3308, 0.6194]], "relaxed_in": "r²SCAN+rVV10", "starting_structure": "a calculated one from the Materials Project"}, "values": {"net_doping_per_cm3": [1e+18, 1e+19, 1e+20, 1e+21], "seebeck_coefficient_microvolt_per_K": {"300 K": [-712, -514, -315, -117], "600 K": [-756, -558, -359, -156], "900 K": [-774, -577, -378, -175]}, "seebeck_coefficient_with_scattering_by_density_of_states_microvolt_per_K": {"300 K": [-701, -503, -302, -94], "600 K": [-746, -548, -349, -150], "900 K": [-770, -573, -374, -174]}, "seebeck_coefficient_by_axis_microvolt_per_K": {"a": {"300 K": [-716, -517, -318, -117], "600 K": [-757, -559, -360, -156], "900 K": [-775, -578, -379, -175]}, "c": {"300 K": [-673, -474, -278, -112], "600 K": [-740, -541, -343, -146], "900 K": [-757, -567, -369, -168]}}, "conductivity_over_relaxation_time_1e18_per_ohm_m_s": {"300 K": [0.0088, 0.088, 0.88, 9.0], "600 K": [0.0082, 0.082, 0.82, 7.8], "900 K": [0.0071, 0.071, 0.71, 6.6]}, "conductivity_over_relaxation_time_by_axis_1e18_per_ohm_m_s": {"a": {"300 K": [0.012, 0.12, 1.2, 13], "600 K": [0.012, 0.12, 1.2, 11], "900 K": [0.01, 0.1, 1.0, 9.3]}, "c": {"300 K": [0.002, 0.02, 0.19, 1.5], "600 K": [0.0015, 0.015, 0.15, 1.3], "900 K": [0.0012, 0.012, 0.12, 1.1]}}, "undoped_seebeck_coefficient_microvolt_per_K": {"900 K": 7}, "undoped_seebeck_coefficient_with_scattering_by_density_of_states_microvolt_per_K": {"900 K": -180}, "undoped_seebeck_coefficient_by_axis_microvolt_per_K": {"a": {"900 K": -198}, "c": {"900 K": 796}}, "undoped_conductivity_over_relaxation_time_1e18_per_ohm_m_s": {"900 K": 0.00036}, "undoped_conductivity_over_relaxation_time_by_axis_1e18_per_ohm_m_s": {"a": {"900 K": 0.00043}, "c": {"900 K": 0.00022}}, "undoped_carriers_of_each_sign_per_cm3": {"900 K": 2.5e+16}, "fermi_level_above_the_conduction_band_bottom_eV": {"300 K": [-0.16, -0.1, -0.04, 0.05], "600 K": [-0.36, -0.24, -0.12, 0.02], "900 K": [-0.57, -0.39, -0.21, -0.01]}, "conductivity_mass_in_electron_masses": {"300 K": [3.2, 3.2, 3.2, 3.1], "600 K": [3.4, 3.4, 3.4, 3.6], "900 K": [4.0, 4.0, 4.0, 4.3]}, "seebeck_mass_in_electron_masses": {"300 K": [5.5, 5.4, 5.3, 4.3], "600 K": [3.8, 3.8, 3.8, 3.2], "900 K": [3.0, 3.0, 2.9, 2.6]}, "highest_power_factor_over_relaxation_time_1e10_W_per_m_K2_s": {"300 K": 14, "600 K": 20, "900 K": 20}, "doping_at_that_power_factor_per_cm3": {"300 K": 5e+20, "600 K": 7e+20, "900 K": 8e+20}, "seebeck_coefficient_at_that_power_factor_microvolt_per_K": {"300 K": -168, "600 K": -187, "900 K": -192}, "gap_of_these_bands_eV": 1.73}, "ground_state": {"method": "r²SCAN+rVV10", "program": "dft", "energy_above_hull_meV_per_atom": 0, "magnetic_order": "none"}, "notes_on_the_results": {"notes": ["The bands have a gap of 1.73 eV, against a gap of 1.74 eV without spin–orbit coupling.", "The sums count the calculated bands' states within 1.2 eV of the band edges, with BoltzTraP2's limit on the Fermi function's argument (fd._FD_XMAX) set to 60. For the second set, our script finds the mean squared velocity at each energy in bins of 0.005 meV, on up to eight randomly shifted k-meshes.", "BoltzTraP2 interpolated the bands from 193 k-points that symmetry leaves distinct, and misses further points near the edges by about 2 meV. The crystal's lattice planes lie up to 13.4 Å apart, so each k-point near a band edge was put on a line of 12 across the zone, at right angles to those planes. As a check, the sums were repeated with lines of half as many, and with a Fourier series that is smoother from one line to the next, each time with other random shifts. That changes the given tables of Seebeck coefficients and conductivities by 5% or less, with a coefficient's size taken as at least 86 μV/K and at most 500.", "The undoped values hang on the gap, and the coefficient above all on the assumption that electrons and holes have the same relaxation time. At 900 K the two sets disagree even in its sign, so the bands alone don't settle it. At 900 K they hold only for a perfect crystal, since a real one's defects can outnumber so few carriers. At 300 and 600 K so few carriers cross the gap that they aren't given."]}, "run_times": {"this_property": ["r²SCAN single point, 2 runs (20 atoms): 22 s (32 k-points) and 36 s (108 k-points) on 4 vCPUs (AMD EPYC).", "r²SCAN single point with band energies, 3 runs (20 atoms, 32 k-points): from 12 s (bands at 40 k-points) to 18 s (bands at 45 k-points) on 16 vCPUs (AMD EPYC), summing to 43 s.", "r²SCAN+SOC single point with band energies, 2 runs (20 atoms, 32 k-points): 25 s (bands at 17 k-points) and 1.8 min (bands at 109 k-points) on 16 vCPUs (AMD EPYC).", "r²SCAN+SOC single point with band energies (20 atoms, 32 k-points, bands at 113 k-points): 3.5 min on 16 vCPUs (Intel Xeon).", "BoltzTraP2, band interpolation and Boltzmann transport, 3 runs (20 atoms, 19 bands): from 12 s (100 irreducible k-points) to 17 s (193 irreducible k-points) on 4 vCPUs (AMD EPYC), summing to 45 s.", "Together these used 1.8 vCPU-hours."]}}